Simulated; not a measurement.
{"formula": "Cu8Au3", "space_group": "C2/m", "property": "Bader charges", "method": {"name": "r²SCAN, with Bader's analysis of the density", "program": "our DFT code", "known_error": "In our tests on over 100 crystals, our DFT code's and VASP's mean charges of an element differed by 0.01 e in the median, and by about 0.3 e at most, in perchlorates, where our DFT code's match a calculation with all the electrons."}, "notes": ["Sites are numbered by element in the order of the structure's list, and are given only where an element's atoms differ by 0.05 e or more.", "A Bader charge is not an oxidation state: in a salt it's usually smaller, and in an alloy it also counts how the atoms share the space.", "Our own script averages the atoms' charges, and gives any maximum of the density on a bond between two like atoms of a non-metal or metalloid to those atoms.", "Electrons between the atoms, as in an electride, count as an atom's unless the density has a maximum there.", "The values leave out spin–orbit coupling."], "values": {"mean_charges_e": {"Cu": 0.21, "Au": -0.56}, "charges_of_unlike_sites_e": {"Au1": -0.59, "Au2": -0.54}, "mean_basin_volumes_Å3": {"Cu": 11.4, "Au": 18.1}}, "structure": {"cell": {"a": 8.386, "b": 3.724, "c": 9.632, "beta": 105.18}, "sites": [["Cu", "4i", 0.1794, 0, 0.2714], ["Cu", "4i", 0.273, 0, 0.9104], ["Cu", "4i", 0.3608, 0, 0.5459], ["Cu", "4i", 0.4545, 0, 0.1798], ["Au", "2a", 0, 0, 0], ["Au", "4i", 0.0952, 0, 0.643]], "relaxed_in": "r²SCAN", "starting_structure": "a calculated one from the Alexandria database"}, "ground_state": {"method": "r²SCAN", "program": "our DFT code", "energy_above_hull_meV_per_atom": 8, "magnetic_order": "none"}, "run_times": {"this_property": ["Our DFT code, r²SCAN single point with Bader charges (11 atoms, 735 k-points): 25 s on 16 vCPUs (AMD EPYC)."]}}